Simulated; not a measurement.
{"formula": "Sc2MoIr5B2", "space_group": "P4/mbm", "property": "electric field gradients and quadrupole couplings", "method": {"name": "r²SCAN", "program": "dft", "known_error": "These runs use's own PAW data, which differ from the ground state's."}, "notes": ["The gradients are for atoms at rest. Vzz is the tensor's principal value of largest size. A coupling is the size of eQVzz/h, for the isotope's tabulated quadrupole moment Q (Stone, IAEA, INDC(NDS)-0833, 2021). A site's number counts its element's sites in the structure's order.", "Spin–orbit coupling is left out, which can move the gradients at and beside Ir. In our tests it moved some heavy elements' by next to nothing, and Bi's in Bi₂Se₃ by over half."], "caution": "Some of these results are doubtful; see the notes after them.", "values": {"sites": {"Sc": {"Vzz_1e21_V_per_m2": -0.48, "asymmetry": 0.95, "isotope": "45Sc", "quadrupole_coupling_size_MHz": 2.56, "highest_NQR_line_MHz": 0.496}, "Mo": {"Vzz_1e21_V_per_m2": -2.37, "asymmetry": 0.0, "isotope": "95Mo", "quadrupole_coupling_size_MHz": 1.26, "highest_NQR_line_MHz": 0.378}, "Ir1": {"Vzz_1e21_V_per_m2": -12.1, "asymmetry": 0.56, "Vzz_axis": "at right angles to c", "isotope": "191Ir", "quadrupole_coupling_size_MHz": 239, "highest_NQR_line_MHz": 125}, "Ir2": {"Vzz_1e21_V_per_m2": -12.8, "asymmetry": 0.02, "Vzz_axis": "at right angles to c", "isotope": "191Ir", "quadrupole_coupling_size_MHz": 252, "highest_NQR_line_MHz": 126}, "B": {"Vzz_1e21_V_per_m2": -0.41, "asymmetry": 0.63, "isotope": "11B", "quadrupole_coupling_size_MHz": 0.401, "highest_NQR_line_MHz": 0.213}}}, "structure": {"cell": {"a": 9.394, "c": 3.125}, "sites": [["Sc", "4g", 0.1772, 0.6772, 0], ["Mo", "2a", 0, 0, 0], ["Ir", "2c", 0, 0.5, 0.5], ["Ir", "8j", 0.0715, 0.2226, 0.5], ["B", "4g", 0.3797, 0.8797, 0]], "relaxed_in": "r²SCAN", "starting_structure": "a calculated one from the Alexandria database"}, "ground_state": {"method": "r²SCAN", "program": "dft", "energy_above_hull_meV_per_atom": 87, "magnetic_order": "none"}, "notes_on_the_results": {"notes": ["By Löwdin's projections in the DFT code, Ir1's d orbitals hold 7.87 electrons, and dxy + dx²−y² − (dxz + dyz)/2 − dz² is +0.26, with z along the axis of Vzz; Ir2's d orbitals hold 7.90 electrons, and dxy + dx²−y² − (dxz + dyz)/2 − dz² is +0.20, with z along the axis of Vzz. These counts move charge from anions to cations, so they compare only between sites with like neighbours, and to about 0.03 electron. A positive imbalance makes Vzz more positive, but uneven p orbitals, which aren't counted, often outweigh it.", "The gradient at Ir1 and Ir2 is less sure than the known error says.", "At Sc, Mo and B, a coarser mesh of k-points may change the gradient by up to a quarter, or by 0.04 × 10²¹ V/m² where it is small.", "Where the asymmetry is near 1, Vzz's sign and axis say little."]}, "run_times": {"this_property": ["r²SCAN single point with electric field gradients (20 atoms, 650 k-points): 2.3 min on 4 vCPUs (Intel Xeon).", "r²SCAN single point with electric field gradients on a coarser k-mesh as a check (20 atoms, 324 k-points): 66 s on 4 vCPUs (Intel Xeon).", "r²SCAN single point (20 atoms, 324 k-points): 28 s on 16 vCPUs (Intel Xeon).", "Together these used 21 vCPU-minutes."]}}